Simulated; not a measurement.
{"formula": "Rb2Na2CdP2", "space_group": "R-3m", "property": "orbital make-up of the electronic states", "method": {"name": "r²SCAN+rVV10, with Löwdin's projections of the states", "program": "our DFT code", "known_error": "In our tests on 61 crystals, our DFT code and VASP agreed within 0.05 eV on a centre and 1 point on a share nine times in ten, but another choice of orbitals often changes a share by 10 to 60% of itself, and typically moves a centre by 0.1 eV, or by 0.3 for an early metal's d and 0.7 for a metal's p."}, "notes": ["Our DFT code projects the states on free atoms' orbitals, made orthogonal by Löwdin's method, and our own script averages over energy, so counts and shares are approximate.", "A shell's centre is the mean energy of the middle 80% of its filled states, over all its element's atoms, and its marks are the means around their 10% and 90% points. Its count includes its share of the bonds, so a formally empty shell has one too.", "In our tests against measurement (in arXiv:1505.05245 and arXiv:2007.11150), r²SCAN put the d states of Zn and Cd 1.6 to 3.2 eV too high.", "Energies are from the valence-band top, and states are counted down to −17 eV. A shell may have gaps between its marks, so its centre is a mean and needn't be a level. Weight in a distant band can pull a mark far out, and the centre too.", "The shares of the highest filled and the lowest empty state are means over any states that are degenerate with them. Those within 0.3 eV can differ, since a flatter band nearby can outweigh that state.", "These states are calculated without spin–orbit coupling, which would split Rb 4p."], "caution": "Some of these results are doubtful; see the notes after them.", "structure": {"cell": {"a": 5.254, "c": 28.908}, "sites": [["Rb", "6c", 0, 0, 0.2044], ["Na", "6c", 0, 0, 0.3913], ["Cd", "3a", 0, 0, 0], ["P", "6c", 0, 0, 0.0824]], "relaxed_in": "r²SCAN+rVV10", "starting_structure": "a calculated one, made by putting other elements into a structure from the Materials Project or the Crystallography Open Database and relaxing it with the learned potential PET-OMat"}, "values": {"filled_shells": {"Rb 4p": {"electrons_per_atom": 6.0, "centre_eV": -11.61, "lower_mark_eV": -11.9, "upper_mark_eV": -11.4}, "Cd 4d": {"electrons_per_atom": 9.9, "centre_eV": -8.39, "lower_mark_eV": -9.2, "upper_mark_eV": -7.9}, "P 3p": {"electrons_per_atom": 4.7, "centre_eV": -0.91, "lower_mark_eV": -2.4, "upper_mark_eV": -0.1}}, "shares_within_0.3_eV_of_the_valence_band_top_percent": {"P 3p": 92, "Cd 4d": 1, "the rest": 6}, "shares_within_0.3_eV_of_the_conduction_band_bottom_percent": {"P 3p": 12, "Cd 4d": 2, "the rest": 86}, "shares_of_the_highest_filled_state_percent": {"P 3p": 94, "Cd 4d": 1, "the rest": 4}, "shares_of_the_lowest_empty_state_percent": {"P 3p": 6, "Cd 4d": 2, "the rest": 93}}, "ground_state": {"method": "r²SCAN+rVV10", "program": "our DFT code", "energy_above_hull_meV_per_atom": 60, "magnetic_order": "none"}, "notes_on_the_results": {"notes": ["The highest energy at which Rb 4p holds most of the states is −11.39 eV, and the next band begins 1.25 eV above that.", "The rest of the states lies in shells that aren't named, such as most elements' outer s, or in no orbital, as between the atoms. At the conduction-band bottom it is so large that the named shells are a poor description. Most metals' empty p shells aren't projected on, so their neighbours' counts and shares take in part of that weight.", "The remaining notes are on the crystal's structure and ground state.", "At its size, the gap in r²SCAN+rVV10 is typically 20 to 40% too narrow, by our tests, and can be under half the real one."]}, "run_times": {"this_property": ["Our DFT code, r²SCAN+rVV10 single point with density of states (7 atoms, 6×6×6 k-mesh, 13×13×13 k-mesh for the density of states): 20 s on 16 vCPUs (Intel Xeon)."]}}